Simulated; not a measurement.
{"material": "amorphous SiZrO₄ on InP", "family": "amorphous insulators on silicon, germanium and other cubic channels", "design": {"channel": "InP", "host": "Si", "guest": "Zr", "share": 0.5, "nitrogen": 0}, "what": "one periodic stack of amorphous SiZrO₄ and InP(001), with two interfaces", "formula": "In48Zr25O112P40Si25", "method": "A stack is periodic, with two abrupt interfaces on InP(001), and has no native oxide, interlayer, hydrogen or fixed charge. Both of the channel's faces end in In. The insulator has just enough extra anions to take the electrons of the faces' cut bonds. The insulator was melted and quenched between the faces by the learned potential PET-MAD, with every mass set to 25 u, under restraints that keep the channel whole, its back bonds free of anions, the anions apart and the film unpolarised. Then r²SCAN relaxed it for up to about eight steps at one k-point, with the channel's inner planes held, and lined up the two sides by the potentials at their atoms. The insulator's edges are medians over 6 cells of the glass alone, which PET-MAD quenched and r²SCAN relaxed. They are from PBE0 with 1/ε∞ of exact exchange, in one snapshot of PET-MAD's zero-point and 300 K vibrations. The channel's edges are HSE06's at r²SCAN's lattice, with the valence edge raised as spin–orbit coupling raises r²SCAN's. The code is our DFT code, but for the channel's lattice and spin–orbit shift and the glass's ε∞, which are VASP's.", "check_against_measurements": {"summary": "This method failed its check, against internal photoemission from one group on 12 channels and photoemission from seven groups on silicon. Between channels, a change in the insulator's conduction edge over the channel's valence edge was 0.68 eV off (root mean square), where 0.5 was allowed and predicting no change gives 0.70. A change of insulator was 0.69 eV off for electrons, against 0.64, and 0.87 for holes, against 0.92. Without silica, both were about twice as far off as predicting no change. Against internal photoemission, the conduction edges of insulators other than silica lay 0.5 eV too low on silicon, on average, and 0.5 eV too high on germanium. Barriers for holes were 0.7 eV too high on average, and Al₂O₃'s and HfO₂'s on silicon 0.9 to 2.3 eV too high. Nine of the alloy channels weren't compared, SiGe among them. The channel's gap, which the barrier for electrons subtracts, is unchecked, as are the density, the permittivity and the bonds.", "properties": {}}, "caveats": ["The potential feels no long-range field, and it sets where the ions near the interface end up, and so the interface's dipole. Melting eight pairs again in r²SCAN moved their mean barriers by up to 0.7 eV, and the standard errors leave that out.", "A stack has a gap if r²SCAN gives it over 0.3 eV at its one k-point. The others are averaged in, and the mean is unsound if they are the majority.", "By our own rule, a cell is partly crystallised if its cations' strongest Bragg peak is over half a perfect crystal's. Glassy ones have 0.15 to 0.4 of it, and some lie between.", "The hybrid's gaps of these glasses can miss those of real films by about 2 eV either way. Silica's is 9.9 eV against a measured 8.9 (Afanas'ev and Stesmans, 2000)."], "this_stack": {"electron_barrier_ev": 3.049, "hole_barrier_ev": 2.93, "r2scan_gap_at_one_k_point_ev": 1.66}, "mean_of_all_stacks": {"electron_barrier_ev": 2.894, "hole_barrier_ev": 3.085, "percent_with_a_gap": 100.0}, "partly_crystallised": false, "strongest_bragg_peak_of_the_cations": 0.197, "mean_atom_of_the_channel_faces": {"bonds_to_insulator_anions": 2.438, "bonds_to_insulator_cations": 0.125, "bonds_along_the_face": 0.0, "share_with_under_four_bonds": 0.0}, "largest_force_left_ev_angstrom": 0.076, "quench_ps": 13.8, "structure_from_learned_potential": {"lattice_angstrom": [[11.81, 0.0, 0.0], [0.0, 11.81, 0.0], [0.0, 0.0, 33.706]], "sites_fractional": [["In", 0.0152, 0.0095, 0.4342], ["In", 0.2103, 0.2532, 0.4422], ["In", 0.0171, 0.5024, 0.4471], ["In", 0.2478, 0.7605, 0.4402], ["In", 0.5076, 0.0042, 0.4451], ["In", 0.7048, 0.2374, 0.4409], ["In", 0.5038, 0.513, 0.4377], ["In", 0.7409, 0.7384, 0.4322], ["P", 0.1239, 0.3858, 0.3918], ["P", 0.3753, 0.1335, 0.3985], ["P", 0.1238, 0.8731, 0.3912], ["P", 0.3754, 0.6341, 0.3967], ["P", 0.6178, 0.3766, 0.3934], ["P", 0.8698, 0.1354, 0.3995], ["P", 0.6246, 0.8813, 0.3939], ["P", 0.8885, 0.6213, 0.3968], ["In", 0.9992, 0.2534, 0.3509], ["In", 0.2598, 0.0068, 0.3526], ["In", 0.998, 0.7477, 0.3497], ["In", 0.2551, 0.5038, 0.3504], ["In", 0.4936, 0.2455, 0.351], ["In", 0.753, 0.003, 0.3513], ["In", 0.5032, 0.7557, 0.3503], ["In", 0.7552, 0.5012, 0.3521], ["P", 0.125, 0.125, 0.3066], ["P", 0.375, 0.375, 0.3066], ["P", 0.125, 0.625, 0.3066], ["P", 0.375, 0.875, 0.3066], ["P", 0.625, 0.125, 0.3066], ["P", 0.875, 0.375, 0.3066], ["P", 0.625, 0.625, 0.3066], ["P", 0.875, 0.875, 0.3066], ["In", 0.0, 0.0, 0.2628], ["In", 0.25, 0.25, 0.2628], ["In", 0.0, 0.5, 0.2628], ["In", 0.25, 0.75, 0.2628], ["In", 0.5, 0.0, 0.2628], ["In", 0.75, 0.25, 0.2628], ["In", 0.5, 0.5, 0.2628], ["In", 0.75, 0.75, 0.2628], ["P", 0.125, 0.375, 0.219], ["P", 0.375, 0.125, 0.219], ["P", 0.125, 0.875, 0.219], ["P", 0.375, 0.625, 0.219], ["P", 0.625, 0.375, 0.219], ["P", 0.875, 0.125, 0.219], ["P", 0.625, 0.875, 0.219], ["P", 0.875, 0.625, 0.219], ["In", 0.0, 0.25, 0.1752], ["In", 0.25, 0.0, 0.1752], ["In", 0.0, 0.75, 0.1752], ["In", 0.25, 0.5, 0.1752], ["In", 0.5, 0.25, 0.1752], ["In", 0.75, 0.0, 0.1752], ["In", 0.5, 0.75, 0.1752], ["In", 0.75, 0.5, 0.1752], ["P", 0.125, 0.125, 0.1314], ["P", 0.375, 0.375, 0.1314], ["P", 0.125, 0.625, 0.1314], ["P", 0.375, 0.875, 0.1314], ["P", 0.625, 0.125, 0.1314], ["P", 0.875, 0.375, 0.1314], ["P", 0.625, 0.625, 0.1314], ["P", 0.875, 0.875, 0.1314], ["In", 0.009, 0.9903, 0.0898], ["In", 0.2539, 0.2528, 0.0873], ["In", 0.0089, 0.495, 0.0887], ["In", 0.2505, 0.7491, 0.0865], ["In", 0.4991, 0.0035, 0.0863], ["In", 0.7511, 0.2473, 0.0909], ["In", 0.5013, 0.4984, 0.0865], ["In", 0.7543, 0.7464, 0.0874], ["P", 0.1411, 0.3872, 0.0416], ["P", 0.3854, 0.1411, 0.0412], ["P", 0.126, 0.8737, 0.0418], ["P", 0.3748, 0.6245, 0.0421], ["P", 0.6377, 0.3725, 0.0474], ["P", 0.8827, 0.1233, 0.0527], ["P", 0.6338, 0.8797, 0.0431], ["P", 0.8906, 0.6243, 0.046], ["In", 0.0078, 0.2481, 0.0121], ["In", 0.2394, 0.0256, 0.0047], ["In", 0.9978, 0.7446, 0.995], ["In", 0.25, 0.5249, 0.9902], ["In", 0.5206, 0.2713, 0.9963], ["In", 0.7624, 0.0146, 0.0055], ["In", 0.5287, 0.7317, 0.005], ["In", 0.7775, 0.4854, 0.0058], ["O", 0.7314, 0.3171, 0.4998], ["O", 0.2713, 0.4407, 0.9397], ["O", 0.8679, 0.87, 0.6695], ["Si", 0.2369, 0.5775, 0.7315], ["Zr", 0.2019, 0.6189, 0.6345], ["Zr", 0.6365, 0.5203, 0.8463], ["O", 0.3072, 0.6769, 0.5949], ["O", 0.7107, 0.4567, 0.7904], ["O", 0.959, 0.9393, 0.4861], ["O", 0.1154, 0.4817, 0.6224], ["Zr", 0.086, 0.3352, 0.6004], ["Zr", 0.7033, 0.1443, 0.7067], ["O", 0.9318, 0.9374, 0.557], ["Si", 0.682, 0.8779, 0.5104], ["O", 0.5133, 0.4664, 0.4972], ["O", 0.4173, 0.3736, 0.7081], ["O", 0.1434, 0.0518, 0.8909], ["O", 0.6721, 0.719, 0.6199], ["O", 0.366, 0.9984, 0.8789], ["O", 0.5213, 0.3607, 0.7757], ["Si", 0.393, 0.0113, 0.5577], ["O", 0.0464, 0.3306, 0.4711], ["O", 0.251, 0.2922, 0.5751], ["Zr", 0.0504, 0.2058, 0.6909], ["Si", 0.3895, 0.9108, 0.6736], ["Si", 0.9839, 0.4618, 0.7343], ["O", 0.976, 0.1869, 0.9109], ["O", 0.2508, 0.4974, 0.5319], ["Si", 0.4646, 0.4504, 0.743], ["O", 0.1222, 0.6902, 0.8921], ["O", 0.5449, 0.1661, 0.7112], ["O", 0.2725, 0.5788, 0.6857], ["Zr", 0.9539, 0.4427, 0.8368], ["O", 0.3291, 0.3032, 0.4814], ["Si", 0.6564, 0.3311, 0.7817], ["O", 0.7417, 0.2107, 0.6551], ["Zr", 0.5815, 0.5547, 0.9392], ["O", 0.4917, 0.5797, 0.8229], ["O", 0.9496, 0.2455, 0.6268], ["O", 0.7091, 0.9722, 0.7039], ["O", 0.3867, 0.8302, 0.7129], ["O", 0.3025, 0.022, 0.9489], ["O", 0.096, 0.6762, 0.5397], ["Si", 0.1661, 0.2005, 0.7652], ["Si", 0.9284, 0.9873, 0.6552], ["O", 0.703, 0.6633, 0.8095], ["O", 0.3882, 0.8754, 0.5642], ["O", 0.5694, 0.9562, 0.9261], ["O", 0.758, 0.0688, 0.8493], ["O", 0.0074, 0.9107, 0.7482], ["Si", 0.8859, 0.0107, 0.5197], ["Si", 0.2552, 0.987, 0.4805], ["O", 0.5654, 0.5424, 0.7343], ["O", 0.3172, 0.0774, 0.5911], ["O", 0.7942, 0.44, 0.8656], ["Zr", 0.8495, 0.597, 0.9069], ["Si", 0.1498, 0.6781, 0.8451], ["O", 0.1615, 0.6152, 0.4693], ["O", 0.2842, 0.6465, 0.8357], ["Zr", 0.2368, 0.4405, 0.8171], ["O", 0.8703, 0.4824, 0.4873], ["O", 0.8958, 0.6375, 0.8466], ["O", 0.1597, 0.1119, 0.8038], ["O", 0.6987, 0.595, 0.5511], ["O", 0.1705, 0.2092, 0.6382], ["O", 0.4595, 0.7718, 0.8616], ["Zr", 0.0159, 0.0289, 0.9378], ["Zr", 0.6257, 0.1777, 0.537], ["O", 0.0976, 0.3362, 0.8449], ["Si", 0.8246, 0.1829, 0.6179], ["O", 0.8933, 0.694, 0.9493], ["O", 0.7995, 0.9829, 0.7784], ["O", 0.1002, 0.5545, 0.8307], ["O", 0.0876, 0.1081, 0.9831], ["O", 0.658, 0.5935, 0.4559], ["O", 0.4169, 0.7637, 0.7858], ["O", 0.5118, 0.2909, 0.5493], ["O", 0.4858, 0.4254, 0.9648], ["O", 0.5633, 0.8951, 0.4887], ["O", 0.5143, 0.8795, 0.6552], ["Zr", 0.4331, 0.8618, 0.9087], ["Si", 0.4163, 0.6914, 0.8263], ["O", 0.6562, 0.1396, 0.9814], ["Si", 0.8372, 0.9798, 0.8242], ["O", 0.3365, 0.5109, 0.7601], ["Zr", 0.1049, 0.9364, 0.7927], ["O", 0.1512, 0.8884, 0.5814], ["O", 0.289, 0.7945, 0.9291], ["O", 0.5043, 0.6826, 0.5644], ["O", 0.1749, 0.8807, 0.4935], ["Si", 0.2886, 0.2006, 0.6099], ["O", 0.0033, 0.3653, 0.7001], ["O", 0.8928, 0.2543, 0.8428], ["O", 0.644, 0.6021, 0.9938], ["O", 0.2296, 0.3115, 0.7808], ["O", 0.2789, 0.8752, 0.6467], ["O", 0.7274, 0.2614, 0.7499], ["O", 0.8892, 0.3363, 0.9792], ["O", 0.1108, 0.5248, 0.7382], ["Si", 0.6387, 0.7032, 0.5735], ["Zr", 0.6725, 0.8321, 0.6645], ["O", 0.7579, 0.4741, 0.9428], ["O", 0.9165, 0.1426, 0.5132], ["O", 0.2876, 0.2113, 0.9008], ["O", 0.969, 0.4621, 0.9041], ["O", 0.7333, 0.2264, 0.8981], ["O", 0.499, 0.7097, 0.9445], ["O", 0.6649, 0.2643, 0.8248], ["O", 0.6706, 0.8245, 0.5544], ["Si", 0.2805, 0.0757, 0.9048], ["O", 0.8226, 0.8497, 0.8407], ["Si", 0.3239, 0.8071, 0.754], ["O", 0.9628, 0.42, 0.7798], ["O", 0.8689, 0.5365, 0.7262], ["O", 0.8624, 0.9995, 0.9556], ["Zr", 0.0604, 0.8437, 0.5361], ["O", 0.3736, 0.0407, 0.683], ["O", 0.7714, 0.799, 0.4869], ["O", 0.169, 0.0827, 0.4611], ["O", 0.3395, 0.4017, 0.8561], ["O", 0.1017, 0.7493, 0.6404], ["O", 0.5214, 0.0567, 0.5564], ["O", 0.6821, 0.6275, 0.8919], ["O", 0.3292, 0.0428, 0.5155], ["O", 0.3147, 0.7049, 0.5184], ["O", 0.9274, 0.0823, 0.6915], ["O", 0.8613, 0.739, 0.7724], ["Si", 0.8242, 0.726, 0.8188], ["Zr", 0.3866, 0.355, 0.9115], ["Zr", 0.3913, 0.2065, 0.6939], ["Zr", 0.7242, 0.6012, 0.749], ["O", 0.4911, 0.2168, 0.9345], ["Zr", 0.057, 0.1742, 0.8547], ["O", 0.7137, 0.7452, 0.7132], ["O", 0.1455, 0.6642, 0.9701], ["O", 0.3401, 0.9202, 0.4502], ["Zr", 0.7003, 0.501, 0.5031], ["Si", 0.1511, 0.8746, 0.6294], ["O", 0.2564, 0.9161, 0.7698], ["O", 0.0359, 0.1992, 0.7505], ["Si", 0.1622, 0.7538, 0.9324], ["Zr", 0.9176, 0.3131, 0.5084], ["O", 0.7469, 0.0037, 0.5172], ["O", 0.7597, 0.2057, 0.5762], ["Zr", 0.8456, 0.8778, 0.7338], ["O", 0.5959, 0.1422, 0.4745], ["O", 0.8528, 0.0455, 0.6206], ["O", 0.9878, 0.3661, 0.5559], ["Zr", 0.3795, 0.3778, 0.5269], ["O", 0.1081, 0.7915, 0.8237], ["O", 0.0636, 0.9701, 0.6468], ["O", 0.3905, 0.2443, 0.6368], ["O", 0.0754, 0.8594, 0.9444], ["Si", 0.2032, 0.617, 0.5169], ["Zr", 0.616, 0.1127, 0.9259], ["O", 0.9693, 0.0207, 0.8321], ["Si", 0.3806, 0.7391, 0.5606], ["O", 0.5403, 0.4504, 0.8907], ["Zr", 0.8665, 0.3362, 0.9205], ["Si", 0.7643, 0.2074, 0.8508], ["O", 0.2316, 0.7048, 0.7488], ["O", 0.2223, 0.1802, 0.7206]]}, "structure_after_r2scan": {"lattice_angstrom": [[11.81, 0.0, 0.0], [0.0, 11.81, 0.0], [0.0, 0.0, 33.706]], "sites_fractional": [["In", 0.0125, 0.005, 0.4336], ["In", 0.2082, 0.2466, 0.44], ["In", 0.0145, 0.4934, 0.4453], ["In", 0.2447, 0.7549, 0.4399], ["In", 0.5043, 0.9961, 0.4442], ["In", 0.6986, 0.2316, 0.4397], ["In", 0.5016, 0.5074, 0.4363], ["In", 0.7385, 0.7333, 0.4313], ["P", 0.1241, 0.3836, 0.3906], ["P", 0.3729, 0.1295, 0.3981], ["P", 0.1217, 0.8687, 0.3907], ["P", 0.374, 0.6319, 0.3964], ["P", 0.6155, 0.3728, 0.3922], ["P", 0.8681, 0.1338, 0.3997], ["P", 0.6244, 0.8788, 0.3932], ["P", 0.887, 0.6177, 0.3964], ["In", 0.9976, 0.2516, 0.3509], ["In", 0.2569, 0.0037, 0.3525], ["In", 0.9953, 0.7448, 0.3494], ["In", 0.2547, 0.5035, 0.3499], ["In", 0.4904, 0.2424, 0.3504], ["In", 0.7527, 0.002, 0.351], ["In", 0.5018, 0.7537, 0.3501], ["In", 0.7537, 0.4997, 0.352], ["P", 0.125, 0.125, 0.3066], ["P", 0.375, 0.375, 0.3066], ["P", 0.125, 0.625, 0.3066], ["P", 0.375, 0.875, 0.3066], ["P", 0.625, 0.125, 0.3066], ["P", 0.875, 0.375, 0.3066], ["P", 0.625, 0.625, 0.3066], ["P", 0.875, 0.875, 0.3066], ["In", 0.0, 0.0, 0.2628], ["In", 0.25, 0.25, 0.2628], ["In", 0.0, 0.5, 0.2628], ["In", 0.25, 0.75, 0.2628], ["In", 0.5, 0.0, 0.2628], ["In", 0.75, 0.25, 0.2628], ["In", 0.5, 0.5, 0.2628], ["In", 0.75, 0.75, 0.2628], ["P", 0.125, 0.375, 0.219], ["P", 0.375, 0.125, 0.219], ["P", 0.125, 0.875, 0.219], ["P", 0.375, 0.625, 0.219], ["P", 0.625, 0.375, 0.219], ["P", 0.875, 0.125, 0.219], ["P", 0.625, 0.875, 0.219], ["P", 0.875, 0.625, 0.219], ["In", 0.0, 0.25, 0.1752], ["In", 0.25, 0.0, 0.1752], ["In", 0.0, 0.75, 0.1752], ["In", 0.25, 0.5, 0.1752], ["In", 0.5, 0.25, 0.1752], ["In", 0.75, 0.0, 0.1752], ["In", 0.5, 0.75, 0.1752], ["In", 0.75, 0.5, 0.1752], ["P", 0.125, 0.125, 0.1314], ["P", 0.375, 0.375, 0.1314], ["P", 0.125, 0.625, 0.1314], ["P", 0.375, 0.875, 0.1314], ["P", 0.625, 0.125, 0.1314], ["P", 0.875, 0.375, 0.1314], ["P", 0.625, 0.625, 0.1314], ["P", 0.875, 0.875, 0.1314], ["In", 0.0072, 0.9915, 0.0891], ["In", 0.2521, 0.2532, 0.0869], ["In", 0.0049, 0.4995, 0.0884], ["In", 0.2476, 0.7506, 0.0858], ["In", 0.4999, 0.002, 0.0857], ["In", 0.7453, 0.2519, 0.0911], ["In", 0.4989, 0.4998, 0.0859], ["In", 0.7526, 0.7478, 0.0866], ["P", 0.1361, 0.3885, 0.042], ["P", 0.382, 0.1376, 0.0395], ["P", 0.1184, 0.8703, 0.0402], ["P", 0.3696, 0.6227, 0.0407], ["P", 0.6321, 0.3721, 0.0453], ["P", 0.873, 0.1233, 0.0538], ["P", 0.6332, 0.8796, 0.0405], ["P", 0.8862, 0.6249, 0.0436], ["In", 0.9946, 0.2534, 0.0147], ["In", 0.2252, 0.0303, 0.0057], ["In", 0.9885, 0.7437, 0.9902], ["In", 0.2423, 0.5188, 0.9895], ["In", 0.5131, 0.2675, 0.9949], ["In", 0.7662, 0.015, 0.0024], ["In", 0.5257, 0.7276, 0.0039], ["In", 0.7723, 0.4847, 0.0033], ["O", 0.7274, 0.3072, 0.4982], ["O", 0.2571, 0.4224, 0.9407], ["O", 0.8621, 0.8624, 0.6666], ["Si", 0.2225, 0.5748, 0.7269], ["Zr", 0.1922, 0.6137, 0.6285], ["Zr", 0.6201, 0.5118, 0.8434], ["O", 0.305, 0.669, 0.5907], ["O", 0.6943, 0.4511, 0.786], ["O", 0.9552, 0.9333, 0.4852], ["O", 0.1114, 0.4725, 0.6176], ["Zr", 0.0803, 0.3262, 0.5961], ["Zr", 0.6921, 0.1351, 0.7051], ["O", 0.9239, 0.9225, 0.5559], ["Si", 0.6789, 0.8697, 0.5093], ["O", 0.512, 0.4576, 0.4955], ["O", 0.4039, 0.3675, 0.7031], ["O", 0.1277, 0.0453, 0.8799], ["O", 0.661, 0.7066, 0.6177], ["O", 0.3549, 0.9845, 0.8843], ["O", 0.5037, 0.355, 0.7711], ["Si", 0.3892, 0.0027, 0.5556], ["O", 0.0424, 0.3179, 0.4688], ["O", 0.2439, 0.2807, 0.5714], ["Zr", 0.0392, 0.2047, 0.6872], ["Si", 0.3759, 0.9039, 0.6697], ["Si", 0.9692, 0.4609, 0.7302], ["O", 0.97, 0.184, 0.9075], ["O", 0.2479, 0.4899, 0.5302], ["Si", 0.4486, 0.4457, 0.7382], ["O", 0.1431, 0.6933, 0.8902], ["O", 0.5334, 0.1579, 0.7069], ["O", 0.2563, 0.5769, 0.681], ["Zr", 0.9371, 0.4391, 0.8333], ["O", 0.3273, 0.3, 0.4788], ["Si", 0.6376, 0.3263, 0.7787], ["O", 0.7377, 0.2068, 0.6549], ["Zr", 0.571, 0.5443, 0.9373], ["O", 0.4766, 0.5676, 0.8172], ["O", 0.9436, 0.2391, 0.625], ["O", 0.6985, 0.9645, 0.6976], ["O", 0.3754, 0.8295, 0.7102], ["O", 0.2219, 0.0361, 0.9447], ["O", 0.0954, 0.6675, 0.5387], ["Si", 0.1542, 0.1979, 0.7616], ["Si", 0.9212, 0.9805, 0.6522], ["O", 0.685, 0.6571, 0.8064], ["O", 0.3844, 0.8667, 0.5609], ["O", 0.5613, 0.946, 0.9244], ["O", 0.7356, 0.0683, 0.8416], ["O", 0.994, 0.9007, 0.746], ["Si", 0.8811, 0.0012, 0.5195], ["Si", 0.2515, 0.9804, 0.4789], ["O", 0.5503, 0.5366, 0.7296], ["O", 0.3121, 0.0673, 0.5889], ["O", 0.7783, 0.4377, 0.8616], ["Zr", 0.8325, 0.5898, 0.9036], ["Si", 0.1404, 0.6739, 0.8429], ["O", 0.156, 0.6071, 0.4676], ["O", 0.2682, 0.6352, 0.8272], ["Zr", 0.2185, 0.4366, 0.8145], ["O", 0.866, 0.4714, 0.4839], ["O", 0.8777, 0.6393, 0.8444], ["O", 0.1441, 0.1072, 0.7992], ["O", 0.6984, 0.587, 0.5489], ["O", 0.1639, 0.2013, 0.6349], ["O", 0.4379, 0.7546, 0.8584], ["Zr", 0.0276, 0.0328, 0.9379], ["Zr", 0.6213, 0.1688, 0.5355], ["O", 0.0785, 0.3308, 0.8393], ["Si", 0.8176, 0.1783, 0.6169], ["O", 0.8831, 0.6832, 0.946], ["O", 0.7813, 0.981, 0.771], ["O", 0.0826, 0.5512, 0.8315], ["O", 0.0695, 0.1135, 0.9881], ["O", 0.6556, 0.588, 0.4545], ["O", 0.4051, 0.7575, 0.7818], ["O", 0.5062, 0.2799, 0.5473], ["O", 0.4744, 0.4186, 0.9625], ["O", 0.5603, 0.885, 0.4875], ["O", 0.4996, 0.871, 0.6509], ["Zr", 0.4325, 0.8419, 0.9071], ["Si", 0.4014, 0.6791, 0.8208], ["O", 0.6518, 0.1334, 0.9775], ["Si", 0.8162, 0.9789, 0.8172], ["O", 0.3221, 0.5069, 0.7544], ["Zr", 0.0905, 0.9303, 0.7904], ["O", 0.1482, 0.8871, 0.5766], ["O", 0.2896, 0.805, 0.9364], ["O", 0.5017, 0.6739, 0.5591], ["O", 0.1707, 0.8736, 0.4913], ["Si", 0.2817, 0.1912, 0.6067], ["O", 0.9907, 0.3649, 0.6962], ["O", 0.8728, 0.2504, 0.8391], ["O", 0.6374, 0.5976, 0.9905], ["O", 0.2207, 0.3065, 0.778], ["O", 0.2663, 0.8622, 0.6435], ["O", 0.7105, 0.2492, 0.7497], ["O", 0.8815, 0.3338, 0.9768], ["O", 0.096, 0.524, 0.7347], ["Si", 0.6346, 0.6934, 0.5707], ["Zr", 0.6578, 0.8246, 0.6603], ["O", 0.7439, 0.4653, 0.9399], ["O", 0.9139, 0.1329, 0.5147], ["O", 0.2811, 0.2025, 0.8929], ["O", 0.9527, 0.4547, 0.9002], ["O", 0.7201, 0.2182, 0.8955], ["O", 0.492, 0.7014, 0.9428], ["O", 0.6428, 0.2685, 0.8237], ["O", 0.6686, 0.8166, 0.5535], ["Si", 0.2582, 0.0699, 0.8993], ["O", 0.7981, 0.8502, 0.8345], ["Si", 0.3107, 0.8032, 0.7507], ["O", 0.9472, 0.4221, 0.7761], ["O", 0.8532, 0.5336, 0.7213], ["O", 0.8743, 0.9927, 0.9556], ["Zr", 0.0537, 0.8338, 0.5334], ["O", 0.358, 0.0347, 0.6776], ["O", 0.7702, 0.7918, 0.4863], ["O", 0.1659, 0.0769, 0.4599], ["O", 0.3171, 0.4043, 0.8553], ["O", 0.0877, 0.7421, 0.6322], ["O", 0.518, 0.047, 0.5551], ["O", 0.6647, 0.62, 0.8889], ["O", 0.327, 0.0363, 0.5134], ["O", 0.312, 0.6966, 0.5143], ["O", 0.9229, 0.0741, 0.6887], ["O", 0.8439, 0.7317, 0.769], ["Si", 0.8047, 0.7229, 0.8153], ["Zr", 0.3715, 0.3471, 0.9092], ["Zr", 0.3793, 0.2, 0.69], ["Zr", 0.7085, 0.5952, 0.7454], ["O", 0.4743, 0.2077, 0.9341], ["Zr", 0.0355, 0.1684, 0.8488], ["O", 0.6989, 0.7394, 0.7093], ["O", 0.1413, 0.6593, 0.9681], ["O", 0.3372, 0.9148, 0.4485], ["Zr", 0.6979, 0.4927, 0.5008], ["Si", 0.141, 0.8675, 0.6241], ["O", 0.243, 0.9107, 0.7678], ["O", 0.0238, 0.2021, 0.7469], ["Si", 0.1646, 0.7545, 0.9327], ["Zr", 0.9134, 0.3023, 0.5054], ["O", 0.7423, 0.9963, 0.5161], ["O", 0.7514, 0.2017, 0.5756], ["Zr", 0.8338, 0.8689, 0.7292], ["O", 0.5916, 0.1342, 0.4733], ["O", 0.8445, 0.0406, 0.6183], ["O", 0.9796, 0.3599, 0.5529], ["Zr", 0.3777, 0.371, 0.5247], ["O", 0.0924, 0.7855, 0.8218], ["O", 0.055, 0.9624, 0.6423], ["O", 0.3839, 0.2379, 0.6331], ["O", 0.068, 0.8517, 0.9421], ["Si", 0.2002, 0.6085, 0.5147], ["Zr", 0.5999, 0.1056, 0.9238], ["O", 0.9479, 0.0186, 0.8249], ["Si", 0.3781, 0.731, 0.5565], ["O", 0.5235, 0.443, 0.8877], ["Zr", 0.8571, 0.3271, 0.9188], ["Si", 0.7441, 0.2054, 0.8475], ["O", 0.2183, 0.7023, 0.7441], ["O", 0.21, 0.1758, 0.7172]]}, "definitions": "The barrier for holes is the channel's valence edge less the insulator's, and that for electrons is the insulator's conduction edge less the channel's. By our own rule, the glass's valence edge passes over one filled level for every 20 anions, which in oxides usually puts it 0.2 to 0.7 eV under the highest, and with nitrogen can put it further. Its conduction edge passes over up to as many empty levels that are spread over fewer than ten atoms.", "run_times": ["r²SCAN and HSE06 on the channel's crystal in our DFT code (8 atoms): 28 s on 16 vCPUs (AMD EPYC).", "melt, quench and vibrations of the glass with PET-MAD, 6 runs (108 atoms): 3,154 to 3,234 s each on 4 vCPUs (AMD EPYC).", "r²SCAN relaxation of the glass in our DFT code, 6 runs (108 atoms): 109 to 678 s each on 16 vCPUs (AMD EPYC, Intel Xeon).", "levels of the glass in our DFT code, once with HSE06 and twice with dielectric-dependent PBE0, 6 runs (108 atoms): 219 to 726 s each on 16 vCPUs (AMD EPYC, Intel Xeon).", "melt and quench of the insulator on the channel with PET-MAD, 10 runs (250 atoms): 702 to 1,395 s each on 16 vCPUs (AMD EPYC, Intel Xeon).", "r²SCAN relaxation of the stack in our DFT code, 10 runs (250 atoms): 202 to 518 s each on 16 vCPUs (AMD EPYC, Intel Xeon)."]}